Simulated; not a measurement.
{"formula": "TbVO3", "space_group": "Pnma", "property": "surface energy and band edges", "of": {"face": "(0 1 0)", "termination": "half a plane of V, with O at 0.42 Å beneath it as cut"}, "method": {"name": "r²SCAN+U (U = 1 eV on V) on a slab", "program": "our DFT code"}, "notes": ["The cut leaves half of one plane on each side, and a face that ends in a whole plane can have very different values.", "The cut breaks 19.9 V–O (1.98 to 2.09 Å) and 13.3 Tb–O (2.66 Å) bonds per nm², for the two new faces together.", "In the slab, the orbitals that have a U started from the crystal's own filling. The free atoms were slightly shaken. The outer ions' other fillings weren't searched, and one may lie lower.", "The slab is bare and stoichiometric. A learned potential (PET-OMat) chose its cut and starting positions, from which r²SCAN+U relaxed it.", "The remaining notes are on the crystal's structure and ground state.", "Tb is calculated as trivalent, with its 4f electrons held in the core, so their moment and levels are left out. Its PAW file is pslibrary's, regenerated with an added f projector that was set by agreement with VASP.", "Tb's filled 4f level can really lie above the anions' bands, and narrow the gap greatly.", "In our tests on oxides, the gap in r²SCAN with a U missed measured ones by 0.5 eV on average, and was about as often too wide as too narrow.", "r²SCAN+U can choose the wrong magnetic order, or give one to a crystal that really has none."], "caution": "Some of these results are doubtful; see the notes after them.", "structure": {"cell": {"a": 5.693, "b": 7.547, "c": 5.284}, "sites": [["Tb", "4c", 0.0708, 0.25, 0.4807], ["V", "4a", 0, 0, 0], ["O", "4c", 0.4587, 0.25, 0.6113], ["O", "8d", 0.1901, 0.5554, 0.6962]], "relaxed_in": "r²SCAN+U (U = 1 eV on V)", "starting_structure": "a calculated one from the Materials Project", "slab": {"atoms": 80, "thickness_A": 15.1, "surface_cell": {"a": 5.69, "b": 10.57, "gamma": 90.0}}}, "values": {"surface_energy_J_per_m2": null, "ionisation_energy_eV": null, "electron_affinity_eV": null}, "ground_state": {"method": "r²SCAN+U", "program": "our DFT code", "energy_above_hull_meV_per_atom": 0, "magnetic_order_without_4f_moments": "ferromagnetic", "kind_of_order_is_decided_in_this_method": false}, "notes_on_the_results": {"notes": ["Those differ slightly, which adds to the error of any difference between the runs, and can by itself fail a check.", "The slab, or the cell that it's set against, may not have kept the crystal's state of spins and orbitals. So its figures are unreliable, and none is given as a value.", "The remaining notes are on the crystal's structure and ground state.", "The magnetic order is undecided, since the lowest states are too close to rank with confidence.", "The gap depends on the order: in r²SCAN+U and on the same k-points, another state, with opposed spins and no net moment, has a gap that is 0.17 eV wider."], "on_the_method": {"known_error": "None applies, since it gives no value."}}, "run_times": {"this_property": ["The learned potential PET-OMat, first guess at the structure, which DFT may not use (20 atoms): 9 s on 4 vCPUs (AMD EPYC).", "The learned potential PET-OMat, screening and relaxations of candidate slabs, 4 runs: from 1.8 min (at most 96 atoms, 1 face) to 7.3 min (at most 200 atoms, 2 faces) on 16 vCPUs (AMD EPYC), summing to 16 min.", "Our DFT code, r²SCAN+U relaxation in a fixed cell, 7 runs (spin-polarised): from 61 s (20 atoms, 144 k-points, 5 steps) to 16 min (80 atoms, 12 k-points, cell with vacuum, 7 steps) on 16 vCPUs (AMD EPYC), summing to 41 min.", "Our DFT code, r²SCAN+U single point, 11 runs (spin-polarised): from 14 s (20 atoms, 150 k-points) to 35 min (60 atoms, 110 k-points, cell with vacuum) on 16 vCPUs (AMD EPYC), summing to 46 min.", "Our DFT code, r²SCAN+U single point with band energies (60 atoms, 24 k-points, bands at 29 k-points, spin-polarised, cell with vacuum): 3.6 min on 16 vCPUs (AMD EPYC).", "Our DFT code, r²SCAN+U single point with band energies, 2 runs (20 atoms, bands at 1 k-point, spin-polarised): 15 s (36 k-points) and 34 s (96 k-points) on 4 vCPUs (AMD EPYC).", "Our DFT code, HSE06 single point with band energies (20 atoms, 36 k-points, bands at 4 k-points, spin-polarised): 7.5 min on 16 vCPUs (AMD EPYC).", "Our DFT code, HSE06 single point (40 atoms, 12 k-points, spin-polarised, cell with vacuum): 3.7 h on 16 vCPUs (AMD EPYC).", "Our DFT code, r²SCAN+U single point, with its SCF unconverged (60 atoms, 30 k-points, spin-polarised, cell with vacuum): 55 min on 16 vCPUs (AMD EPYC).", "Our DFT code, r²SCAN+U single point (60 atoms, 30 k-points, spin-polarised, cell with vacuum): 74 min on 32 vCPUs (Intel Xeon).", "Together these used 143 vCPU-hours.", "These runs were for 4 cuts of its faces together."]}}